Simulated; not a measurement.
{"material": "amorphous Si₀.₈Ta₀.₂O₂.₁ on 4H-SiC", "family": "amorphous insulators on GaN and silicon carbide", "design": {"channel": "4H-SiC", "host": "Si", "guest": "Ta", "share": 0.2, "nitrogen": 0}, "what": "one cell of amorphous Si₀.₈Ta₀.₂O₂.₁", "formula": "Ta8O84Si32", "method": "Quenched from the melt with the learned potential PET-MAD, which also gave the vibrations, and relaxed with its cell in r²SCAN (our DFT code). The gap with vibrations is from one snapshot, so its difference from the gap at rest is noisy. A gap is at Γ. It passes over one filled level for every 20 anions, and up to as many empty ones that are spread over fewer than ten atoms. The optical permittivity is from r²SCAN in VASP.", "check_against_measurements": {"summary": "Barriers for holes were compared with 18 photoemission values from three groups, mostly of simple oxides on GaN. A change of insulator within one group's values was 0.63 eV off, against 1.03 eV for predicting no change, but among the metal oxides alone it was hardly better than predicting no change. Barriers for electrons failed the same check (1.6 eV off, no better than no change), and oxynitrides, the interface's own dipole and the other properties are unchecked.", "properties": {"barrier for holes": {"bar": "missed, with an error in a change of 0.63 eV, where 0.5 was allowed and predicting no change gives 1.03", "least_change_taken_as_resolved": "0.65 eV"}}, "failed": {"barrier for electrons": "an error in a change of 1.63 eV, against a bar of 0.50 and 1.60 for predicting no change"}}, "known_limit": "Against 12 measured cases on GaN and SiC, ten of this method's conduction edges were within about 0.8 eV, as often high as low. MgO's was about 3 eV too low, and that of an oxide of Al and Ti 1.5 eV too high. So a change in the barrier for electrons between insulators was no better than predicting none.", "caveats": ["By our own rule, a cell is partly crystallised if its cations' strongest Bragg peak is over half a perfect crystal's. Glassy ones have 0.15 to 0.4 of it, and some lie between.", "The hybrid's gaps of these glasses can miss those of real films by about 2 eV either way. Silica's is 9.9 eV against a measured 8.9 (Afanas'ev and Stesmans, 2000), and MgO's barriers on GaN are 2.3 eV for holes and 0.1 for electrons, against a measured 1.2 and 2.8 (Supardan and colleagues, 2019)."], "quench_ps": 13.8, "partly_crystallised": false, "density_g_cm3": 3.299, "optical_permittivity_zz": 2.487, "gap_ev": {"r2scan": 5.294, "hse06": 6.486, "dielectric_dependent_pbe0": 8.831, "dielectric_dependent_pbe0_with_vibrations": 8.425}, "cations": {"Si": {"anions_around": 4.0, "median_bond_angstrom": 1.619}, "Ta": {"anions_around": 5.0, "median_bond_angstrom": 1.926}}, "largest_force_left_ev_angstrom": 0.033, "structure_from_learned_potential": {"lattice_angstrom": [[12.294, 0.0, 0.0], [0.0, 12.294, 0.0], [0.0, 0.0, 12.294]], "sites_fractional": [["O", 0.655, 0.0941, 0.105], ["O", 0.5605, 0.0187, 0.6792], ["O", 0.2384, 0.0182, 0.1554], ["O", 0.2902, 0.7182, 0.2902], ["O", 0.7976, 0.5404, 0.6279], ["O", 0.9615, 0.025, 0.2672], ["O", 0.0101, 0.6396, 0.6085], ["Ta", 0.9057, 0.3833, 0.6044], ["O", 0.7175, 0.5394, 0.0448], ["O", 0.9308, 0.2717, 0.0572], ["O", 0.3535, 0.4343, 0.9169], ["O", 0.4378, 0.8131, 0.1503], ["O", 0.4559, 0.2393, 0.883], ["O", 0.599, 0.9085, 0.0149], ["Si", 0.2602, 0.7166, 0.951], ["O", 0.3974, 0.4397, 0.121], ["Si", 0.3939, 0.5153, 0.0131], ["Si", 0.328, 0.9321, 0.8679], ["O", 0.9109, 0.2269, 0.2529], ["O", 0.0229, 0.8477, 0.5738], ["O", 0.2421, 0.248, 0.8703], ["Ta", 0.4922, 0.3508, 0.6068], ["Ta", 0.2481, 0.0055, 0.2948], ["Si", 0.6069, 0.5939, 0.0904], ["Si", 0.8744, 0.114, 0.3082], ["O", 0.9831, 0.4547, 0.1938], ["Si", 0.5655, 0.8412, 0.1223], ["O", 0.2728, 0.1477, 0.3511], ["O", 0.6241, 0.7225, 0.113], ["Si", 0.9197, 0.198, 0.949], ["Si", 0.8781, 0.6524, 0.6128], ["Si", 0.4763, 0.4427, 0.2271], ["O", 0.7825, 0.2922, 0.5723], ["O", 0.1417, 0.1382, 0.7081], ["O", 0.7987, 0.6802, 0.9107], ["O", 0.2637, 0.3449, 0.4409], ["Si", 0.8445, 0.7214, 0.3683], ["O", 0.7242, 0.4929, 0.8285], ["O", 0.5698, 0.5329, 0.2018], ["O", 0.312, 0.6179, 0.0211], ["Ta", 0.6652, 0.9544, 0.5872], ["O", 0.1129, 0.6058, 0.2631], ["Si", 0.9908, 0.5843, 0.2197], ["O", 0.9165, 0.8284, 0.3377], ["O", 0.9744, 0.6533, 0.1088], ["O", 0.5315, 0.3272, 0.2554], ["Si", 0.6861, 0.5245, 0.7074], ["O", 0.9952, 0.2638, 0.634], ["O", 0.583, 0.683, 0.515], ["O", 0.4201, 0.7133, 0.6615], ["Si", 0.3283, 0.46, 0.4346], ["Si", 0.0293, 0.7639, 0.0619], ["O", 0.9596, 0.4394, 0.4864], ["Si", 0.5655, 0.2458, 0.3533], ["Si", 0.9471, 0.9341, 0.6378], ["O", 0.7552, 0.9113, 0.8748], ["O", 0.2422, 0.5584, 0.4316], ["O", 0.2057, 0.7342, 0.6278], ["O", 0.9528, 0.8199, 0.9712], ["Si", 0.0081, 0.9028, 0.278], ["O", 0.1276, 0.182, 0.4934], ["O", 0.4406, 0.9969, 0.873], ["Si", 0.0912, 0.7356, 0.5638], ["Si", 0.7844, 0.5525, 0.9325], ["O", 0.3661, 0.9122, 0.3273], ["O", 0.6312, 0.1128, 0.8716], ["O", 0.7154, 0.7333, 0.3421], ["O", 0.8993, 0.4894, 0.9434], ["Si", 0.1279, 0.2739, 0.949], ["Si", 0.5509, 0.7145, 0.64], ["O", 0.4997, 0.7444, 0.338], ["O", 0.3494, 0.1294, 0.7262], ["O", 0.8398, 0.096, 0.9649], ["O", 0.541, 0.2262, 0.6785], ["O", 0.8163, 0.9314, 0.608], ["Ta", 0.6959, 0.0271, 0.9702], ["O", 0.0776, 0.3825, 0.8955], ["O", 0.3131, 0.8752, 0.7485], ["Si", 0.7572, 0.1989, 0.4836], ["O", 0.3789, 0.3596, 0.72], ["Ta", 0.8611, 0.8105, 0.8485], ["O", 0.605, 0.9224, 0.2217], ["O", 0.2314, 0.0251, 0.8738], ["Ta", 0.019, 0.3088, 0.1806], ["O", 0.8961, 0.619, 0.304], ["O", 0.5532, 0.123, 0.3011], ["O", 0.6861, 0.0985, 0.5287], ["O", 0.9562, 0.9074, 0.7661], ["O", 0.615, 0.432, 0.6458], ["Si", 0.9522, 0.4042, 0.858], ["O", 0.6068, 0.6263, 0.7192], ["O", 0.1433, 0.2902, 0.0779], ["Si", 0.1942, 0.2432, 0.3975], ["O", 0.8696, 0.1456, 0.4364], ["O", 0.1201, 0.7245, 0.4358], ["Si", 0.1945, 0.6526, 0.3547], ["O", 0.0495, 0.1697, 0.9231], ["O", 0.0406, 0.8482, 0.1626], ["O", 0.4069, 0.4654, 0.5381], ["O", 0.9522, 0.4544, 0.738], ["O", 0.9892, 0.0514, 0.5997], ["O", 0.3173, 0.8362, 0.9577], ["O", 0.8853, 0.2875, 0.8566], ["O", 0.2697, 0.6807, 0.8231], ["Si", 0.6062, 0.7618, 0.4112], ["Si", 0.3036, 0.7486, 0.7137], ["O", 0.7583, 0.0603, 0.2813], ["Si", 0.3676, 0.3256, 0.8461], ["Si", 0.0636, 0.1579, 0.605], ["O", 0.4005, 0.4767, 0.3268], ["Si", 0.3969, 0.7948, 0.2752], ["O", 0.6934, 0.2589, 0.3839], ["O", 0.5007, 0.278, 0.4655], ["O", 0.8463, 0.7291, 0.7128], ["O", 0.5142, 0.5683, 0.9979], ["O", 0.1398, 0.7324, 0.9996], ["O", 0.8437, 0.7034, 0.4979], ["Ta", 0.4981, 0.1151, 0.7817], ["Si", 0.6387, 0.0507, 0.2294], ["O", 0.1169, 0.2834, 0.2986], ["O", 0.6145, 0.8254, 0.6638], ["Si", 0.2378, 0.1264, 0.7915], ["O", 0.1226, 0.9266, 0.3411], ["O", 0.6196, 0.8871, 0.4563]]}, "structure_after_r2scan": {"lattice_angstrom": [[12.225, -0.255, 0.297], [-0.255, 12.186, -0.045], [0.297, -0.045, 12.48]], "sites_fractional": [["O", 0.673, 0.0897, 0.1174], ["O", 0.599, 0.0331, 0.7069], ["O", 0.2591, 0.9898, 0.1308], ["O", 0.2916, 0.7057, 0.2942], ["O", 0.7996, 0.5405, 0.6313], ["O", 0.9656, 0.0266, 0.2766], ["O", 0.0044, 0.6435, 0.6106], ["Ta", 0.9163, 0.3877, 0.597], ["O", 0.7141, 0.5312, 0.0345], ["O", 0.9301, 0.2795, 0.0467], ["O", 0.3532, 0.4327, 0.9389], ["O", 0.4451, 0.7897, 0.1577], ["O", 0.4615, 0.2487, 0.89], ["O", 0.588, 0.9127, 0.0222], ["Si", 0.2569, 0.7157, 0.9565], ["O", 0.3938, 0.4524, 0.1415], ["Si", 0.391, 0.521, 0.0299], ["Si", 0.3241, 0.9344, 0.8666], ["O", 0.8948, 0.2159, 0.2328], ["O", 0.032, 0.8528, 0.5796], ["O", 0.2466, 0.2505, 0.8719], ["Ta", 0.4835, 0.3497, 0.6079], ["Ta", 0.2536, 0.9923, 0.269], ["Si", 0.6131, 0.5958, 0.0893], ["Si", 0.8726, 0.1115, 0.3097], ["O", 0.9785, 0.4518, 0.1978], ["Si", 0.5694, 0.8359, 0.1261], ["O", 0.2631, 0.1414, 0.3121], ["O", 0.6408, 0.726, 0.1089], ["Si", 0.9214, 0.1996, 0.9428], ["Si", 0.8734, 0.6584, 0.6116], ["Si", 0.4811, 0.4497, 0.2375], ["O", 0.7867, 0.2983, 0.5716], ["O", 0.1566, 0.1553, 0.7], ["O", 0.787, 0.672, 0.8942], ["O", 0.2687, 0.3378, 0.3959], ["Si", 0.8377, 0.717, 0.3707], ["O", 0.7122, 0.4803, 0.8203], ["O", 0.5801, 0.5362, 0.2024], ["O", 0.3082, 0.6211, 0.0273], ["Ta", 0.6731, 0.9596, 0.5936], ["O", 0.1013, 0.6115, 0.2713], ["Si", 0.9824, 0.5825, 0.2257], ["O", 0.9153, 0.8225, 0.3339], ["O", 0.966, 0.651, 0.1174], ["O", 0.5293, 0.3308, 0.263], ["Si", 0.6809, 0.5236, 0.7038], ["O", 0.0104, 0.2721, 0.6152], ["O", 0.5806, 0.6819, 0.523], ["O", 0.4166, 0.7015, 0.6703], ["Si", 0.3234, 0.4543, 0.4306], ["Si", 0.0185, 0.7605, 0.0586], ["O", 0.967, 0.4509, 0.48], ["Si", 0.5652, 0.2479, 0.356], ["Si", 0.9523, 0.9387, 0.6404], ["O", 0.7499, 0.9085, 0.8837], ["O", 0.2301, 0.5439, 0.4272], ["O", 0.2034, 0.7314, 0.6384], ["O", 0.9485, 0.8021, 0.9613], ["Si", 0.0033, 0.9014, 0.2683], ["O", 0.1453, 0.1753, 0.4838], ["O", 0.4374, 0.0044, 0.8737], ["Si", 0.095, 0.7383, 0.5707], ["Si", 0.777, 0.5431, 0.9185], ["O", 0.3669, 0.9084, 0.32], ["O", 0.6281, 0.1257, 0.8955], ["O", 0.7102, 0.7316, 0.3481], ["O", 0.8948, 0.4891, 0.9265], ["Si", 0.1288, 0.2805, 0.945], ["Si", 0.5485, 0.7137, 0.6471], ["O", 0.4948, 0.7459, 0.3542], ["O", 0.3614, 0.1327, 0.7309], ["O", 0.8426, 0.0934, 0.96], ["O", 0.5411, 0.2331, 0.6797], ["O", 0.8233, 0.937, 0.6055], ["Ta", 0.6938, 0.0292, 0.9766], ["O", 0.0822, 0.3872, 0.8888], ["O", 0.3179, 0.8719, 0.7509], ["Si", 0.7575, 0.2073, 0.4812], ["O", 0.3861, 0.3705, 0.7359], ["Ta", 0.8545, 0.8101, 0.8467], ["O", 0.6029, 0.9168, 0.2266], ["O", 0.2257, 0.0243, 0.8642], ["Ta", 0.0113, 0.3066, 0.1741], ["O", 0.8826, 0.6097, 0.3095], ["O", 0.5557, 0.1233, 0.3034], ["O", 0.687, 0.1013, 0.5256], ["O", 0.9522, 0.9153, 0.7675], ["O", 0.6058, 0.442, 0.6313], ["Si", 0.9586, 0.4046, 0.8477], ["O", 0.6103, 0.6303, 0.7221], ["O", 0.1411, 0.2969, 0.0721], ["Si", 0.1907, 0.2333, 0.3726], ["O", 0.873, 0.1607, 0.4307], ["O", 0.1301, 0.7251, 0.4457], ["Si", 0.1892, 0.6451, 0.3599], ["O", 0.0519, 0.1721, 0.9186], ["O", 0.0183, 0.8595, 0.1457], ["O", 0.376, 0.4421, 0.5449], ["O", 0.9638, 0.4545, 0.7296], ["O", 0.9993, 0.0577, 0.6036], ["O", 0.314, 0.8389, 0.9566], ["O", 0.8925, 0.2836, 0.8476], ["O", 0.2624, 0.6766, 0.8307], ["Si", 0.6027, 0.7638, 0.4211], ["Si", 0.3007, 0.7431, 0.7212], ["O", 0.7563, 0.047, 0.2983], ["Si", 0.3724, 0.3318, 0.8582], ["Si", 0.0792, 0.1646, 0.5985], ["O", 0.4202, 0.4933, 0.3449], ["Si", 0.3994, 0.7858, 0.2822], ["O", 0.6933, 0.2657, 0.3862], ["O", 0.4967, 0.273, 0.4687], ["O", 0.8394, 0.7408, 0.7061], ["O", 0.5128, 0.5764, 0.0083], ["O", 0.1352, 0.7294, 0.0069], ["O", 0.8412, 0.705, 0.4986], ["Ta", 0.5082, 0.1254, 0.7931], ["Si", 0.6426, 0.0456, 0.2384], ["O", 0.0977, 0.2685, 0.292], ["O", 0.6034, 0.8328, 0.6686], ["Si", 0.2423, 0.1304, 0.7874], ["O", 0.1241, 0.9119, 0.3163], ["O", 0.6225, 0.8892, 0.4656]]}, "run_times": ["r²SCAN and HSE06 on the channel's crystal in our DFT code (8 atoms): 8 s on 16 vCPUs (Intel Xeon).", "melt, quench and vibrations of the glass with PET-MAD, 6 runs (124 atoms): 1,035 to 2,204 s each on 4 vCPUs (AMD EPYC, Intel Xeon).", "r²SCAN relaxation of the glass in our DFT code, 6 runs (124 atoms): 179 to 843 s each on 16 vCPUs (AMD EPYC).", "levels of the glass in our DFT code, once with HSE06 and twice with dielectric-dependent PBE0, 6 runs (124 atoms): 319 to 1,192 s each on 16 vCPUs (AMD EPYC, Intel Xeon).", "melt and quench of the insulator on the channel with PET-MAD, 10 runs (273 atoms): 682 to 2,113 s each on 16 vCPUs (AMD EPYC, Intel Xeon).", "r²SCAN relaxation of the stack in our DFT code, 10 runs (369 atoms): 154 to 502 s each on 16 vCPUs (AMD EPYC, Intel Xeon)."]}